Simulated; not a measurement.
{"formula": "TiVSi", "space_group": "Pnma", "property": "Bader charges", "method": {"name": "r²SCAN, with Bader's analysis of the density", "program": "our DFT code", "known_error": "In our tests on over 100 crystals, our DFT code's and VASP's mean charges of an element differed by 0.01 e in the median, and by about 0.3 e at most, in perchlorates, where our DFT code's match a calculation with all the electrons."}, "notes": ["A Bader charge is not an oxidation state: in a salt it's usually smaller, and in an alloy it also counts how the atoms share the space.", "Our own script averages the atoms' charges, and gives any maximum of the density on a bond between two like atoms of a non-metal or metalloid to those atoms.", "Electrons between the atoms, as in an electride, count as an atom's unless the density has a maximum there."], "structure": {"cell": {"a": 6.576, "b": 3.304, "c": 7.903}, "sites": [["Ti", "4c", 0.0521, 0.25, 0.167], ["V", "4c", 0.1242, 0.25, 0.5624], ["Si", "4c", 0.2484, 0.25, 0.8616]], "relaxed_in": "r²SCAN", "starting_structure": "a calculated one from the Open Quantum Materials Database"}, "values": {"mean_charges_e": {"Ti": 1.26, "V": 0.49, "Si": -1.75}, "mean_basin_volumes_Å3": {"Ti": 10.7, "V": 12.1, "Si": 20.0}}, "ground_state": {"method": "r²SCAN", "program": "our DFT code", "energy_above_hull_meV_per_atom": 0, "magnetic_order": "none"}, "run_times": {"this_property": ["Our DFT code, r²SCAN single point with Bader charges (12 atoms, 540 k-points): 18 s on 16 vCPUs (AMD EPYC)."]}}